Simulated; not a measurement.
{"molecule": "GeO(OH)2", "what": "The cross section and rate for the ionisation of dihydroxooxogermanium by electrons, with its polarisability, in the gas", "formula": "H2GeO3", "ligands": {"OH": "hydroxo"}, "about": "Each species is calculated as one molecule in vacuum, in its lowest form found. Molecules are chosen to fill series, and some have never been made.", "series": ["The ions of MO(OH)2, in the gas", "The ions of Ge(O)X2, in the gas", "The ions of GeO(OH)ₙ, in the gas"], "method": {"structure": "The lowest form found of the neutral, a singlet, from starts that the learned potential OrbMol-v2 proposed. It was relaxed in ωB97X-D3(BJ), in PySCF.", "cross_section": "The binary-encounter-Bethe (BEB) model of Kim and Rudd (Phys. Rev. A 50, 3954), a formula with no fitted constant, on the binding and kinetic energies of Hartree–Fock orbitals from PySCF 2.15.1. Those are in def2-TZVP. The level with the largest share (98%) of the orbital that ωB97X-D3(BJ)'s ion lacks is moved to ωB97M-V's vertical ionisation energy, as is any that lies above that, and the others keep Hartree–Fock's energies, which are often too deep. The rates depend strongly on those levels, so they're rougher than the peak. It's the total over all the ions that a collision gives, but leaves out excitation followed by autoionisation. Orbitals of like energies are listed together. Atoms beyond Ne have that basis uncontracted, and SBKJC core potentials, after Huo and Kim (Chem. Phys. Lett. 319, 576). Ionisation from those cores is left out.", "on_G₀W₀'s_levels": "The same sum, on ωB97X-D3(BJ)'s orbitals in that basis, with their binding energies from PySCF's G₀W₀ (density-fitted, by analytic continuation), and with no level moved. Each estimates a band of the photoelectron spectrum, without spin–orbit coupling, though beyond about 20 eV a real band often breaks up into satellites. Levels that DFT puts deeper than 40 eV only keep DFT's energies, and are marked so. A level's make-up is Löwdin's, in the free atoms' orbitals.", "dipole_and_polarisability": "ωB97M-V without its VV10 term, in PySCF, with all electrons in x2c-TZVPPall and diffuse functions. The polarisability is the electronic part alone, from the dipole in small static fields."}, "checks_against_measurements": ["On 13 measured peak cross sections of main-group molecules (etchants, CO2 and halides of Si, Ga, Ge and Sn), BEB on Hartree–Fock's levels is off by a mean of 1.54 Å² (20.6%), and it misses the limits that were set beforehand (20% in values, 50% in their differences, and 85% of those with the right sign). Its mean signed error is -9.8%, and its largest is 3.71 Å². Its differences between related molecules are 38% off, and 10 of the 11 that are clearly not zero have the right sign. On those 13, BEB on G₀W₀'s levels is off by 22.7%, and misses the limits too. On 7 more (alcohols, oxides of nitrogen and C2H2), which are too few to judge, the two are off by 12.5% and 20.6%, or 16.1% and 19.5% with a rough value for SiMe4.", "The rates, and the cross sections away from the peak, aren't checked.", "On 240 measured photoelectron bands up to 20 eV, of 50 small closed-shell molecules with no metal (matched in order), G₀W₀ is off by a mean of 0.24 eV (1.6%) and at most 1.0 eV, which passes the limit of 3% that was set beforehand. On 58 measured first bands of closed shells, many with heavy atoms, G₀W₀ is off by a mean of 0.15 eV (1.3%) and at most 0.5 eV, which passes the limit of 3% that was set beforehand. Radicals' aren't checked.", "On 16 measured polarisabilities (of hydrides, halides, three metallocenes and OsO4), ωB97M-V is off by a mean of 0.31 Å³ (3.6%), which passes the limit of 6% that was set beforehand, as do its trends. It had no case like this one, so this counts as unchecked."], "vertical_ionisation_energy_eV": {"ωB97M-V": 10.61, "PBE0-D3(BJ)": 10.51, "r²SCAN-D4": 10.5, "B2GP-PLYP-D3(BJ)": 10.75, "CCSD(T)": 10.79}, "Hartree–Fock_orbitals_[binding_eV,kinetic_eV,electrons]": [[12.3, 56.0, 4, "moved to the ionisation energy"], [13.7, 57.6, 2], [14.9, 60.3, 2], [15.9, 52.8, 2], [16.3, 55.0, 2], [17.5, 52.9, 2], [18.7, 55.3, 2], [21.5, 42.7, 2], [33.5, 72.6, 2], [37.4, 71.0, 4], [560.1, 794.5, 6]], "BEB_cross_section_Å²": {"12 eV": 0.223, "15 eV": 0.768, "20 eV": 2.14, "30 eV": 4.55, "50 eV": 6.84, "70 eV": 7.61, "100 eV": 7.74, "200 eV": 6.56, "500 eV": 4.06, "1000 eV": 2.51}, "its_peak": {"eV": 90, "Å²": 7.77}, "BEB_rate_coefficient_for_Maxwellian_electrons_m³_per_s": {"kT = 2 eV": {"value": 1.2e-16, "with_the_methods'_highest_and_lowest_ionisation_energies": [1.1e-16, 1.3e-16]}, "kT = 3 eV": {"value": 1.1e-15, "with_the_methods'_highest_and_lowest_ionisation_energies": [1e-15, 1.2e-15]}, "kT = 5 eV": {"value": 7.9e-15, "with_the_methods'_highest_and_lowest_ionisation_energies": [7.6e-15, 8.1e-15]}, "kT = 10 eV": {"value": 4.5e-14, "with_the_methods'_highest_and_lowest_ionisation_energies": [4.4e-14, 4.6e-14]}}, "on_G₀W₀'s_levels": {"G₀W₀_levels_[binding_eV,kinetic_eV,electrons,make-up]": [[11.0, 57.6, 4, "93% O 2p"], [12.7, 61.2, 2, "90% O 2p"], [13.2, 61.5, 2, "99% O 2p"], [14.3, 50.5, 2, "82% O 2p"], [14.7, 56.3, 2, "84% O 2p"], [15.9, 54.0, 2, "71% O 2p"], [17.5, 57.0, 2, "75% O 2p"], [20.1, 43.0, 2, "66% O 2p"], [28.2, 73.0, 2, "76% O 2s"], [32.3, 71.1, 4, "72% O 2s"], [523.5, 793.9, 6, "100% O 1s", "DFT's"]], "BEB_cross_section_Å²": {"12 eV": 0.137, "15 eV": 0.815, "20 eV": 2.48, "30 eV": 5.08, "50 eV": 7.57, "70 eV": 8.36, "100 eV": 8.45, "200 eV": 7.12, "500 eV": 4.38, "1000 eV": 2.71}, "its_peak": {"eV": 88, "Å²": 8.5}, "BEB_rate_coefficient_for_Maxwellian_electrons_m³_per_s": {"kT = 2 eV": 1.2e-16, "kT = 3 eV": 1.2e-15, "kT = 5 eV": 8.7e-15, "kT = 10 eV": 5.1e-14}, "agreement": "Its first level, at 10.93 eV, is 3% above ωB97M-V's vertical ionisation energy. Its peak is 9% above that on Hartree–Fock's levels, and its rate at kT = 3 eV is 5% above theirs."}, "in_ωB97M-V": {"dipole_moment_D": 1.55, "mean_polarisability_Å³": 5.98}, "atoms_in_ωB97X-D3(BJ)_Å": "Ge 0.000 0.000 0.000; O -1.525 -0.175 -0.549; O 0.634 -0.316 1.591; H -0.054 -0.635 2.187; O 1.414 0.551 -0.855; H 1.209 0.767 -1.772", "run_times": ["ωB97X-D3(BJ) relaxations of a neutral species, with its vibrations, and its single points in four functionals and with spin–orbit coupling, and its ions at that structure, its Hartree–Fock orbitals and its dipole in small fields, in PySCF (6 atoms): 295 s on 4 vCPUs (AMD EPYC).", "ωB97X-D3(BJ) single points of a neutral and its cation, with the neutral's Hartree–Fock orbitals and G0W0 levels, in PySCF (6 atoms): 40 s on 4 vCPUs (Intel Xeon)."]}